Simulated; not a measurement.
{"formula": "Na4P2S6", "space_group": "C2/m", "property": "quasiparticle band gap", "method": {"name": "G₀W₀ from r²SCAN, without phonons or spin–orbit coupling", "program": "dft", "known_error": "In our tests on 44 semiconductors without heavy atoms, none an oxide, G₀W₀ from r²SCAN missed the measured band gap by 0.15 eV on average, and was more often too wide."}, "notes": ["Excitons absorb light below this gap: by some tens of meV in a covalent semiconductor, by up to several tenths of an eV in an oxide, and by 1 to 4 eV where molecular ions or separate groups, such as NO₂⁻ or VO₄³⁻, hold them.", "The DFT code gives the quasiparticle levels, and our own scripts extrapolate them in plane waves and k-points and interpolate them onto a denser mesh of k-points.", "Coordinates of k are in the reciprocal axes of the conventional cell."], "caution": "The crystal's structure or ground state is in some doubt; see the notes after the results.", "structure": {"cell": {"a": 6.747, "b": 11.214, "c": 7.53, "beta": 107.03}, "sites": [["Na", "4g", 0, 0.1627, 0], ["Na", "4h", 0, 0.3159, 0.5], ["P", "4i", 0.4457, 0, 0.8421], ["S", "4i", 0.2947, 0, 0.2426], ["S", "8j", 0.2232, 0.3488, 0.2314]], "relaxed_in": "r²SCAN", "starting_structure": "a calculated one from the Materials Project"}, "values": {"band_gap_eV": 4.89, "gap_type": "indirect", "valence_top_at": "zone-boundary point k = (0, 1, 0)", "conduction_bottom_at": "zone-boundary point k = (0, 0, 0.5)", "least_direct_gap_eV": 5.31, "least_direct_gap_at": "near k = (0.66, 0, 0.03)", "numerical_error_eV": 0.06, "quasiparticle_weight_at_valence_top": 0.78, "quasiparticle_weight_at_conduction_bottom": 0.81, "gap_between_the_same_states_in_r²SCAN_eV": 3.19, "gap_between_the_same_states_with_bare_exchange_eV": 10.4}, "ground_state": {"method": "r²SCAN", "program": "dft", "energy_above_hull_meV_per_atom": 0, "band_gap_eV": 3.19, "magnetic_order": "none"}, "notes_on_the_results": {"notes": ["On 24 k-points, with the screening and the empty bands cut off at 100 eV, G₀W₀'s gap is an unconverged 4.79 eV. Extrapolating the mesh, from 12 and 24 points, changes that by 0.00 eV. Extrapolating the basis, by runs with harder PAW files and cutoffs of up to 260 eV on a coarser mesh, and by a remainder that is fitted to higher cutoffs in small cells, changes it by +0.10 eV. The numerical error is about ±0.06 eV, mostly from the basis.", "The remaining notes are on the crystal's structure and ground state.", "Learned potentials relaxed some other structures of this formula and put them higher, and DFT didn't calculate them, so one may still be lower."]}, "run_times": {"this_property": ["G₀W₀@r²SCAN quasiparticle energies with their ground state, 4 runs (12 atoms): from 9 s (3 k-points, 659 bands, 100 eV screening cutoff) to 35 s (12 k-points, 659 bands, 100 eV screening cutoff) on 4 vCPUs (Intel Xeon), summing to 82 s.", "G₀W₀@r²SCAN quasiparticle energies with their ground state, 2 runs (12 atoms): 14 s (24 k-points, 659 bands, 100 eV screening cutoff) and 24 s (3 k-points, 2,634 bands, 260 eV screening cutoff) on 16 vCPUs (AMD EPYC).", "r²SCAN single point with band energies (12 atoms, 32 k-points, bands at 9 k-points): 10 s on 4 vCPUs (Intel Xeon).", "Together these used 16 vCPU-minutes."]}}